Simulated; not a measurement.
{"formula": "BiTa7O19", "space_group": "P6_322", "property": "refractive index and optical absorption", "method": {"name": "r²SCAN by independent particles, moved to HSE06's gap, without excitons, local fields, phonons or spin–orbit coupling", "program": "dft", "known_error": "In our tests on 54 crystals with direct gaps over 1.2 eV, it missed the refractive index measured below the gap by 3% on average, while Abbe numbers were about a quarter too high, and absorption near the edge was often only half the measured."}, "notes": ["If p, d or f levels of Bi form a band edge, spin–orbit coupling mixes them, which can brighten a weak or forbidden transition, though not one that parity forbids.", "The onsets share the error of HSE06's gap. In our tests on 35 oxides of early transition metals to which it gave over 4 eV, HSE06's gap was always wider than the measured one, mostly an edge of absorption, by 1.0 eV on average.", "The remaining notes are on the crystal's structure and ground state.", "With spin–orbit coupling a gap in r²SCAN is usually too narrow, so it needn't be nearer the real one than the gap without."], "caution": "Some of these results are doubtful; see the notes after them.", "values": {"refractive_index_at_long_wavelengths": 2.24, "electronic_permittivity": 5.0, "refractive_index_at_589_nm": 2.31, "refractive_index_at_589_nm_by_polarisation": {"across c": 2.29, "along c": 2.34}, "birefringence_at_long_wavelengths": 0.04, "birefringence_at_589_nm": 0.047, "abbe_number": 24, "onset_of_direct_absorption_at_1_per_μm_eV": 4.43, "onset_above_band_gap_eV": 0.08, "onset_of_direct_absorption_at_10_per_μm_eV": 4.71, "direct_absorption_at_589_nm_per_μm": 0, "efficiency_of_an_ideal_solar_cell_0.5_μm_thick_by_direct_absorption_percent": 0.0}, "structure": {"cell": {"a": 6.237, "c": 20.11}, "sites": [["Bi", "2c", "1/3", "2/3", 0.25], ["Ta", "2d", "1/3", "2/3", 0.75], ["Ta", "12i", 0.0026, 0.3597, 0.9059], ["O", "4f", "1/3", "2/3", 0.1125], ["O", "4f", "1/3", "2/3", 0.5907], ["O", "6g", 0.3968, 0, 0], ["O", "12i", 0.0024, 0.2459, 0.4036], ["O", "12i", 0.0478, 0.4302, 0.8065]], "relaxed_in": "r²SCAN", "starting_structure": "a calculated one from the Materials Project"}, "ground_state": {"method": "r²SCAN", "program": "dft", "energy_above_hull_meV_per_atom": 9, "magnetic_order": "none"}, "notes_on_the_results": {"notes": ["Every transition is moved up by 0.86 eV, which makes the least direct gap 4.41 eV, as in HSE06. The band gap in HSE06 is 4.35 eV, and without phonons nothing is absorbed between the two.", "The transition across r²SCAN's least direct gap, at K, is forbidden or nearly so: its Kane energy 2|p|²/m is under 0.01 eV. The first transition at that point whose mean Kane energy is 1 eV or more lies 0.14 eV higher.", "The polarisations' onsets lie close together: their spread, from where one reaches 1 per μm to where all do, is 0.03 eV.", "Up to 11 eV, the mean ε₂, smoothed by 0.1 eV, has peaks of 9.0 at 6.3 eV and 4.4 at 9.2 eV.", "Spin–orbit coupling, which is left out, narrows the least direct gap by 0.40 eV, and may move the onsets by as much.", "The remaining notes are on the crystal's structure and ground state.", "The crystal lies 9 meV per atom above another structure of this formula, a measured one (COD 1561859) in space group P-6c2.", "The ground state's band edges weren't searched for again with spin–orbit coupling, so its gap with that may be too wide.", "Without spin–orbit coupling, a wide gap in r²SCAN of an oxide of Bi is typically within about 10% of the measured edge of absorption."]}, "run_times": {"this_property": ["HSE06 single point with band energies (54 atoms, 9 k-points, bands at 4 k-points): 1.8 min on 16 vCPUs (AMD EPYC).", "r²SCAN single point with independent-particle optics (54 atoms, 50 k-points, 440 bands, k·p interpolation between the k-points): 1.7 min on 16 vCPUs (AMD EPYC).", "r²SCAN single point with independent-particle optics (54 atoms, 50 k-points, 1 k-point for the optics, 159 empty bands): 87 s on 16 vCPUs (Intel Xeon).", "Together these used 79 vCPU-minutes."]}}